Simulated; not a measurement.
{"formula": "Ba4Nb2O9", "space_group": "P6_3/m", "property": "surface energy and band edges", "of": {"face": "(1 0 -1 0)", "termination": "2 Ba (out of Ba2Nb2), with 2 O at 0.12 Å, O at 0.74 Å, O at 1.25 Å, 2 Nb (out of Ba2Nb2) at 1.76 Å and 2 O at 2.22 Å beneath it as cut"}, "method": {"name": "r²SCAN on a slab, with HSE06 for the band edges that are marked so", "program": "dft", "known_error": "In our tests on ten faces, ionisation energies were on average 0.4 eV off in HSE06 and 0.8 in r²SCAN, and up to 1.1 and 1.7 too low (MgO), and seven faces' affinities 0.3 and 0.4 eV off on average, and up to 0.9 and 1.2; the surface energy is untested."}, "notes": ["The band edges are the crystal's own, and leave out the face's states in the gap.", "The cut isn't flat, but goes round some atoms.", "The cut breaks 19.8 Ba–O (2.63 to 3.35 Å) bonds per nm², for the two new faces together.", "The slab is bare and stoichiometric. A learned potential (PET-OMat) chose its cut and starting positions, from which r²SCAN relaxed it, with its middle held. A reconstruction may have been missed.", "The remaining notes are on the crystal's structure and ground state.", "In a wide-gap oxide of Ti, V, Nb, Ta, Mo or W, the gap in r²SCAN is typically 0 to 15% below the measured edge of absorption, by our tests."], "structure": {"cell": {"a": 6.09, "c": 16.548}, "sites": [["Ba", "2a", 0, 0, 0.25], ["Ba", "2b", 0, 0, 0], ["Ba", "4f", "1/3", "2/3", 0.1352], ["Nb", "4f", "1/3", "2/3", 0.6591], ["O", "6h", 0.4731, 0.0431, 0.25], ["O", "12i", 0.1102, 0.3554, 0.6088]], "relaxed_in": "r²SCAN", "starting_structure": "a calculated one from the Materials Project", "slab": {"atoms": 90, "thickness_A": 15.8, "surface_cell": {"a": 6.09, "b": 16.55, "gamma": 90.0}}}, "values": {"surface_energy_J_per_m2": 0.82, "ionisation_energy_eV": 4.05, "electron_affinity_eV": -0.07, "ionisation_energy_hse06_eV": 4.75, "electron_affinity_hse06_eV": -0.41, "filled_surface_states_above_valence_top_eV": 0.4, "tensile_surface_stress_averaged_over_directions_N_per_m": 0.7, "outer_atoms_move_out_from_slab_middle_A": {"Ba": -0.25}}, "ground_state": {"method": "r²SCAN", "program": "dft", "energy_above_hull_meV_per_atom": 0, "magnetic_order": "none"}, "notes_on_the_results": {"notes": ["The slab's lowest empty level lies 0.7 eV below the crystal's conduction band. It isn't counted as a state of the face, since it is bound by under 0.7 eV, if at all, and so probably spreads into the vacuum."]}, "run_times": {"this_property": ["The learned potential PET-OMat, first guess at the structure, which DFT may not use (30 atoms): 9 s on 4 vCPUs (AMD EPYC).", "The learned potential PET-OMat, screening and relaxations of candidate slabs, 4 runs: from 2.5 min (at most 128 atoms, 1 face) to 17 min (at most 128 atoms, 11 faces) on 16 vCPUs, summing to 32 min.", "r²SCAN relaxation in a fixed cell, 6 runs (cell with vacuum): from 3.1 min (60 atoms, 3 k-points, 8 steps) to 51 min (180 atoms, 3 k-points, 12 steps) on 16 vCPUs, summing to 1.7 h.", "r²SCAN single point, 9 runs: from 23 s (60 atoms, 16 k-points) to 11 min (180 atoms, 4 k-points, cell with vacuum) on 16 vCPUs, summing to 24 min.", "r²SCAN single point, 3 runs: from 38 s (30 atoms, 40 k-points) to 79 s (60 atoms, 2 k-points, cell with vacuum) on 4 vCPUs, summing to 2.6 min.", "r²SCAN single point with band energies, 3 runs (cell with vacuum): from 5.2 min (90 atoms, 8 k-points, bands at 14 k-points) to 30 min (180 atoms, 4 k-points, bands at 11 k-points) on 16 vCPUs (AMD EPYC), summing to 43 min.", "r²SCAN single point with band energies, 2 runs (30 atoms, bands at 1 k-point): 25 s (18 k-points) and 32 s (32 k-points) on 4 vCPUs (Intel Xeon).", "HSE06 single point with band energies (30 atoms, 18 k-points, bands at 1 k-point): 96 s on 16 vCPUs (AMD EPYC).", "HSE06 single point (120 atoms, 2 k-points, cell with vacuum): 60 min on 32 vCPUs (AMD EPYC).", "HSE06 single point, 2 runs (60 atoms, cell with vacuum): 13 min (2 k-points) and 29 min (4 k-points) on 16 vCPUs.", "Together these used 97 vCPU-hours.", "These runs were for 3 cuts of its faces together."]}}